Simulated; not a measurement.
{"formula": "CaGeO3", "space_group": "Pnma", "property": "the elastic constants, and the bulk, shear and Young's moduli", "method": {"name": "small strains, starting from the crystal as relaxed in BLYP", "program": "our DFT code", "run_in": "BLYP", "as_run": ["Our DFT code strained the relaxed crystal, in BLYP."], "in_general": "The cell is strained slightly along each independent direction, its atoms are relaxed, and the elastic constants are read from the stresses, in the ground state's own method and magnetic order. The moduli are Hill's means for a dense polycrystal at 0 K. They say how a perfect crystal gives at first, and nothing of when it yields or breaks. Our DFT code, VASP or ABINIT gives the forces and stresses, and our own scripts fit the constants to them. Outside our DFT code they also relax the atoms, and they correct VASP's stress for its cutoff."}, "notes": ["Our DFT code strained the relaxed crystal, in BLYP."], "values": {"bulk_modulus_in_GPa": 150, "shear_modulus_in_GPa": 92, "Young's_modulus_in_GPa": 229}, "structure": {"cell": {"a": 5.436, "b": 7.616, "c": 5.375}, "sites": [["Ca", "4c", 0.0432, 0.25, 0.4908], ["Ge", "4a", 0, 0, 0], ["O", "4c", 0.4803, 0.25, 0.5781], ["O", "8d", 0.2109, 0.5407, 0.7083]], "relaxed_in": "BLYP", "starting_structure": "a calculated one from the Materials Project"}, "notes_on_the_results": {"notes": ["Elastic constants in GPa (atoms relaxed under strains of about 1%, x along a and y in the plane of a and b): C₁₁ = 262, C₁₂ = 95.1, C₁₃ = 83.4, C₂₂ = 259, C₂₃ = 102, C₃₃ = 269, C₄₄ = 100, C₅₅ = 75.5, C₆₆ = 121.", "A polycrystal, by Hill's mean: bulk modulus 150 GPa, shear modulus 92.0 GPa, Young's modulus 229 GPa, Poisson's ratio 0.25."]}, "run_times": {"this_calculation": ["Our DFT code, BLYP relaxation in a fixed cell for the elastic constants, 7 runs (20 atoms, 90 k-points): from 5 s (2 steps) to 12 s (4 steps) on 16 vCPUs, summing to 64 s."]}}